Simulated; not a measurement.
{"formula": "Hf2Ni9Sn", "space_group": "P4/mmm", "property": "Mössbauer parameters", "of": {"nucleus": "119Sn"}, "method": {"name": "r²SCAN", "program": "dft", "known_error": "In our tests its isomer shifts missed 27 measured ones by 0.12 mm/s on average, and its splittings were typically a quarter off, and too large for tin(II)."}, "notes": ["The parameters are for atoms at rest. Velocities are for the γ ray of 23.87 keV. The splitting has the sign of eQVzz, for the excited level's tabulated quadrupole moment Q of −132 mb (Stone, IAEA, INDC(NDS)-0833, 2021).", "The isomer shift is against CaSnO₃ or SnO₂, from the density at the nucleus by a straight line that is fitted to the measured shifts of 27 sites. How well it ranks similar crystals hasn't been tested.", "Spin–orbit coupling is left out, which can move the gradients at and beside Hf and Sn. In our tests it moved some heavy elements' by next to nothing, and Bi's in Bi₂Se₃ by over half."], "structure": {"cell": {"a": 3.695, "c": 11.048}, "sites": [["Hf", "2g", 0, 0, 0.3331], ["Ni", "1c", 0.5, 0.5, 0], ["Ni", "2e", 0, 0.5, 0.5], ["Ni", "2h", 0.5, 0.5, 0.3322], ["Ni", "4i", 0, 0.5, 0.167], ["Sn", "1a", 0, 0, 0]], "relaxed_in": "r²SCAN", "starting_structure": "a calculated one from the Alexandria database"}, "values": {"sites": {"Sn": {"isomer_shift_mm_per_s": 1.38, "quadrupole_splitting_mm_per_s": -0.09, "Vzz_1e21_V_per_m2": 1.03, "asymmetry": 0, "Vzz_axis": "along c"}}}, "ground_state": {"method": "r²SCAN", "program": "dft", "energy_above_hull_meV_per_atom": 10, "magnetic_order": "none"}, "notes_on_the_results": {"notes": ["At Sn, a coarser mesh of k-points changes the quadrupole splitting by 0.01 mm/s.", "By Löwdin's projections, Sn's valence shell holds 1.46 s and 3.08 p electrons, of which the p orbital along the axis of Vzz holds 1.03 electrons, and the two across it 1.02 each on average. These counts move charge from anions to cations, so they compare only between sites with like neighbours, and to about 0.03 electron. In our tests an imbalance of under 0.2 electron followed the gradient poorly. In a few test crystals an s electron was worth about +3.6 mm/s of shift, and a p electron −0.4."]}, "run_times": {"this_property": ["r²SCAN single point with electric field gradients (12 atoms, 1,152 k-points): 27 s on 16 vCPUs (AMD EPYC).", "r²SCAN single point with electric field gradients (12 atoms, 588 k-points): 45 s on 4 vCPUs (AMD EPYC).", "r²SCAN single point (12 atoms, 588 k-points): 82 s on 4 vCPUs (Intel Xeon).", "Together these used 16 vCPU-minutes."]}}